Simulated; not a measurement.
{"formula": "ZnGa3ON3", "space_group": "P1", "property": "point defect", "of": {"defect": "Zn vacancy", "site": ["Zn", "1a", 0.1609, 0.8238, 0.2469]}, "method": {"name": "DD-RSH-CAM supercell at one k-point, with the atoms held where r²SCAN left them after a search in PBEsol, and corrected for its size", "program": "VASP 6.6.1, with our DFT code for the band gap and the permittivities, and pydefect 0.10.1 for the correction"}, "notes": ["At a charge of 0 or above, the vacancy's holes can bond the anions around it in many ways. So further starting structures brought those anions together, or moved one towards the empty site. The most promising new structures, if any, were also relaxed in r²SCAN, and count where it finds them clearly lower. A still lower one isn't ruled out.", "Only the nearest neighbours are listed, so longer bonds may be left out.", "In our tests on nine oxides of Zn, Cd or main-group metals, DD-RSH-CAM's gap was always wider than the measured one, by 0.7 eV on average. So this gap may be too wide, and levels may lie nearer one edge or both than is given.", "The remaining notes are on the crystal's structure and ground state.", "The gap of an oxide of Zn, Cd, In or tetravalent Sn in r²SCAN is often half the real one."], "caution": "Some of these results are doubtful; see the notes after them.", "structure": {"cell": {"a": 6.395, "b": 6.395, "c": 10.393, "alpha": 90.03, "beta": 90.05, "gamma": 119.99}, "sites": [["Zn", "1a", 0, 0, 0], ["Zn", "1a", 0.1609, 0.8238, 0.2469], ["Zn", "1a", 0.4902, 0.496, 0.4992], ["Zn", "1a", 0.6615, 0.8387, 0.7503], ["Ga", "1a", 0.1494, 0.3239, 0.7559], ["Ga", "1a", 0.1569, 0.3376, 0.2557], ["Ga", "1a", 0.1579, 0.8303, 0.7543], ["Ga", "1a", 0.4832, 0.9973, 0.0055], ["Ga", "1a", 0.4829, 0.487, 0.0044], ["Ga", "1a", 0.5011, 0.0031, 0.5057], ["Ga", "1a", 0.6481, 0.828, 0.2561], ["Ga", "1a", 0.6577, 0.3231, 0.7541], ["Ga", "1a", 0.6584, 0.3285, 0.2543], ["Ga", "1a", 0.983, 0.4841, 0.5039], ["Ga", "1a", 0.985, 0.0023, 0.5061], ["Ga", "1a", 0.9913, 0.4963, 0.0042], ["O", "1a", 0.1554, 0.8286, 0.4501], ["O", "1a", 0.4846, 0.4846, 0.7016], ["O", "1a", 0.6442, 0.8216, 0.9498], ["O", "1a", 0.9831, 1.0011, 0.1995], ["N", "1a", 0.1498, 0.326, 0.4403], ["N", "1a", 0.1599, 0.338, 0.9402], ["N", "1a", 0.16, 0.8228, 0.9407], ["N", "1a", 0.4841, 0.9993, 0.69], ["N", "1a", 0.4898, 0.4957, 0.1915], ["N", "1a", 0.4992, 0.0016, 0.1899], ["N", "1a", 0.6564, 0.3294, 0.9406], ["N", "1a", 0.6594, 0.3262, 0.4404], ["N", "1a", 0.6602, 0.8367, 0.441], ["N", "1a", 0.9837, 0.4865, 0.19], ["N", "1a", 0.9896, 0.4962, 0.6905], ["N", "1a", 0.9998, 0.9996, 0.6908]], "relaxed_in": "r²SCAN", "starting_structure": "a calculated one from the Open Quantum Materials Database"}, "values": {"host_band_gap_eV": 3.21, "stable_charges": null, "transition_levels": [{"charges": "+2/-1", "above_valence_band_eV": null, "below_conduction_band_eV": null}, {"charges": "-1/-2", "above_valence_band_eV": 2.46, "below_conduction_band_eV": 0.75}]}, "ground_state": {"method": "r²SCAN", "program": "our DFT code", "energy_above_hull_meV_per_atom": 32, "magnetic_order": "none"}, "notes_on_the_results": {"notes": ["Charges from +2 to −2 were calculated, in a supercell of 96 atoms whose images lie 11.1 Å apart. There, at one mean-value k-point, away from Γ, VASP relaxed 34 defect structures with PBEsol, and then, with r²SCAN, the best at each charge that the defect held. A relaxation stops, often at its first step in the second functional, once it is predicted to gain under 4 meV more in the first or 8 meV in the second, and that gain is counted. One that runs out of steps may have up to 50 meV left. The size correction (after Kumagai and Oba) uses a static permittivity of 9.6 to 10.9 by axis. Of three sites it is on the one that is lowest at a charge of −2, by 0.08 and 0.83 eV in PBEsol. Its other charges were started only there, and on another site its levels may differ. Of the four sites that Zn has, only three were calculated.", "VASP then ran DD-RSH-CAM on six of the defect's structures and on the perfect cell, with the atoms held. Those are the states that were stable in r²SCAN or might become so, and the hybrid hasn't tested any other charge. The valence-band top is the perfect cell's highest level, moved by r²SCAN's step from its k-point to the true top, and the gap of 3.2 eV is DD-RSH-CAM's by our DFT code. DD-RSH-CAM's share of exact exchange falls from 100% at short range to 19% at long range, which is the inverse of the crystal's electronic permittivity, and is half way between at 0.3 Å.", "As the Fermi level rises through the gap, the defect's charge seems to go from +2 to −1, then −2. (+2/−1) isn't settled: at a charge of 0, a further hole may well be held like the one before it, but this method can't show by how much. Whatever that state's energy, the charges +1 and −1 cross 1.05 eV above the valence-band top and 2.16 eV below the conduction-band bottom, so the acceptor level is at least that deep. The charge of +2 may not be stable at all, since the state at a charge of 0 may lie lower. (−1/−2) lies 2.46 eV above the valence-band top and 0.75 eV below the conduction-band bottom.", "Counting from the valence-band top, the study from r²SCAN's energies, in HSE06's gap of 2.6 eV, has (+2/−1) unsettled at 0.66 eV; (−1/−2) at 1.84 eV. That puts (−1/−2) 0.77 eV below HSE06's conduction-band bottom. That study's energy at a charge of −1 isn't plain r²SCAN's, whose self-interaction tends to spread a carrier. The trapped hole's energy is taken from its orbital, as calculated in the same structure without that carrier. Not all of that study's levels are settled.", "At a charge of −2, its 2 nearest N (at first 1.96 Å away) move about 0.05 Å outwards, and its 2 nearest O (at first 2.03 to 2.11 Å away) move about 0.15 Å outwards. At a charge of −1, with one unpaired electron and 77% of the atoms' spin on one N, its 2 nearest N (at first 1.96 Å away) move about 0.1 Å outwards, and its 2 nearest O (at first 2.03 to 2.11 Å away) move about 0.1 Å outwards. At a charge of +2, one N atom nearby moves 1.1 Å, and then has 1 N at 1.26 Å, while one other N atom moves 1.1 Å.", "At a charge of +2, DD-RSH-CAM leaves a force of 2.0 eV/Å, net of any in the perfect cell, on an atom, so that state might gain up to some tenths of an eV by relaxing. With self-interaction taken out, the study in r²SCAN traps a hole 1.84 eV from the valence-band top, at a charge of −1. Methods can differ by half an eV or more on such a carrier, even on one structure.", "These further numbers aren't settled. By DD-RSH-CAM's own states, at +2, +1, 0, −1 and −2, (0/−1) lies 0.57 eV inside the valence band, and (+2/−1) lies 1.22 eV above the valence-band top.", "The study in r²SCAN has these doubts, which the hybrid hasn't tested. With the Fermi level at the valence-band top, Ga on Zn's site and a distant vacancy of Ga together cost 2.5 eV less, so there this vacancy may turn into such a pair."], "on_the_method": {"known_error": "This sort of defect wasn't checked systematically, but donors' levels deeper than 0.1 eV were 0.4 eV from measured ones on average, and anion vacancies' 0.2 eV."}}, "run_times": {"this_property": ["Our DFT code, r²SCAN DFPT permittivity and Born charges with their ground state (32 atoms, 60 k-points, 120-point k-mesh for the density and further k-points of its own for the field's response): 13 min on 16 vCPUs (Intel Xeon).", "Our DFT code, RPA@r²SCAN dielectric matrix at one q-point with its ground state (32 atoms, 4 k-points, 1,536 empty bands, 150 eV screening cutoff): 2.6 min on 16 vCPUs (AMD EPYC).", "Our DFT code, DD-RSH-CAM single point (32 atoms, 32 k-points): 7.5 min on 16 vCPUs (AMD EPYC).", "Our DFT code, r²SCAN single point (32 atoms, 32 k-points): 27 s on 4 vCPUs (Intel Xeon 6975P-C).", "Our DFT code, HSE06 single point (32 atoms, 32 k-points): 8.1 min on 16 vCPUs (AMD EPYC).", "Our DFT code, r²SCAN single point with band energies (32 atoms, 60 k-points, bands at 4 k-points): 56 s on 16 vCPUs (Intel Xeon).", "Our DFT code, r²SCAN DFPT Γ-point phonons, permittivity and Born charges with their ground state (32 atoms, 60 k-points, 120-point k-mesh for the density and further k-points of its own for the field's response): 13 min on 16 vCPUs (AMD EPYC).", "pydefect, finite-size charge corrections, 38 runs: 2 to 4 s each on 4 vCPUs, summing to 94 s.", "Its runs, timed or not, include those on the perfect crystal, and the semilocal search for the defect's structures."]}}